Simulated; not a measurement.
{"formula": "Pb3(B3O7)(NO3)", "space_group": "Pnma", "property": "relaxed structure and ground state", "method": {"name": "optB86b-vdW", "program": "VASP 6.6.1", "in_general": "The crystal is relaxed with density functional theory in VASP, a plane-wave PAW code, using optB86b-vdW, a nonlocal van der Waals functional, with spin. DFT starts from a learned potential's guess (PET-MAD or PET-OMat) where that lies near the starting structure, and from the starting structure too where the guess goes far. A few collinear magnetic orders are tried wherever a moment survives, and the relaxation keeps the starting symmetry unless such an order lowers it. All this is at 0 K, for perfectly ordered crystals, without zero-point energy, spin–orbit coupling or a Hubbard U. VASP gives the energies, forces and stresses, and our own optimiser moves the atoms and the cell, with the stress corrected for the finite cutoff.", "caveats": ["Spin–orbit coupling, which is left out, may narrow this gap. In our tests on 186 insulators with lead, pooled over methods from PBE and r²SCAN to hybrids and G₀W₀, it took 0.3 eV off the gap in the median, and up to 1.4."]}, "structure": {"cell": {"a": 10.365, "b": 8.044, "c": 11.08}, "sites": [["Pb", "4c", 0.2271, 0.25, 0.0347], ["Pb", "8d", 0.0773, 0.5198, 0.7703], ["B", "4c", 0.1604, 0.25, 0.3012], ["B", "8d", 0.1217, 0.0985, 0.4954], ["N", "4c", 0.3843, 0.25, 0.5881], ["O", "4c", 0.0559, 0.25, 0.21], ["O", "4c", 0.1026, 0.25, 0.5554], ["O", "4c", 0.285, 0.25, 0.2372], ["O", "4c", 0.369, 0.25, 0.7011], ["O", "8d", 0.1051, 0.6133, 0.0315], ["O", "8d", 0.1189, 0.5445, 0.5619], ["O", "8d", 0.1513, 0.0955, 0.3742]], "relaxed_in": "optB86b-vdW", "starting_structure": "a measured one from the Crystallography Open Database", "before_relaxation": {"space_group": "Pnma", "cell": {"a": 10.348, "b": 7.891, "c": 11.212}, "sites": [["Pb", "4c", 0.2237, 0.25, 0.0362], ["Pb", "8d", 0.0867, 0.5191, 0.7647], ["B", "4c", 0.1539, 0.25, 0.3043], ["B", "8d", 0.1232, 0.0974, 0.4963], ["N", "4c", 0.3838, 0.25, 0.5942], ["O", "4c", 0.0437, 0.25, 0.2223], ["O", "4c", 0.1002, 0.25, 0.5538], ["O", "4c", 0.2734, 0.25, 0.2332], ["O", "4c", 0.3616, 0.25, 0.7012], ["O", "8d", 0.1024, 0.6151, 0.0377], ["O", "8d", 0.1209, 0.5484, 0.561], ["O", "8d", 0.1527, 0.0952, 0.3767]]}}, "values": {"volume_Å3_per_atom": 13.59, "density_g_per_cm3": 5.95, "formation_energy_eV_per_atom": -1.716, "band_gap_eV": 3.01, "least_direct_gap_eV": 3.03, "magnetic_order": "none"}, "measured": ["Measured at an unlisted temperature: a = 10.348 Å, b = 7.891 Å and c = 11.212 Å (Song et al., Inorganic Chemistry, 2013; COD 4335616). The relaxed volume is 0.9% larger. In the measured cell, the relaxed fractional coordinates put every atom within 0.19 Å of its measured place."], "notes_on_the_results": {"notes": ["Relaxed Pb₃(B₃O₇)(NO₃): space group Pnma, 68 atoms in the primitive cell, 13.59 Å³ per atom, 5.95 g/cm³", "Neighbours: Pb1 has 4 O (3 at 2.32 and 1 at 2.63 Å) [PbO₄, all to one side, with angles of 57, 72, 91 and 112°]. Pb2 has 8 O (3 at 2.32 to 2.37 and 5 at 2.92 to 3.10 Å) [1 more O at 3.23 Å]. B1 has 4 O (1 at 1.47, 1 at 1.48 and 2 at 1.49 Å). B2 has 3 O (1 at 1.37, 1 at 1.38 and 1 at 1.40 Å). N has 3 O (1 at 1.26 and 2 at 1.27 Å). O1 has 1 B at 1.48 Å and 3 Pb (2 at 2.32 and 1 at 2.63 Å). O2 has 2 B at 1.40 Å (121° apart). O3 has 1 B at 1.47 Å and 3 Pb (1 at 2.32 and 2 at 2.37 Å). O4 has 1 N at 1.26 Å. O5 has 1 N at 1.27 Å and 2 Pb at 3.00 and 3.09 Å. O6 has 1 B at 1.37 Å and 2 Pb at 2.32 and 2.36 Å. O7 has 2 B at 1.38 and 1.49 Å (122° apart) and 1 Pb at 2.92 Å. The shortest Pb–B distance is 3.03 Å, Pb–N 3.34 Å and Pb–Pb 3.70 Å.", "Formation energy: −1.716 eV per atom, from fcc Pb (space group Fm-3m), α-rhombohedral B (space group R-3m), N₂ molecules and O₂ molecules.", "Magnetism: no moments survive from a start with parallel spins.", "Band gap (optB86b-vdW): 3.01 eV, indirect, from Γ to the zone-boundary point k = (0.5, 0, 0.5). The least direct gap is 3.03 eV, at Γ. Spin–orbit coupling, which is left out, may narrow this gap. In our tests on 186 insulators with lead, pooled over methods from PBE and r²SCAN to hybrids and G₀W₀, it took 0.3 eV off the gap in the median, and up to 1.4. Here k is in the reciprocal axes of the conventional cell."]}, "run_times": {"this_calculation": ["The learned potential PET-MAD, first guess at the structure, which DFT may not use (68 atoms): 22 s on 4 vCPUs (Intel Xeon).", "VASP, optB86b-vdW single point (68 atoms, 8 k-points, spin-polarised, light settings): 12 min on 32 vCPUs (Intel Xeon).", "The learned potential PET-OMat, finite-difference Hessian to precondition DFT's relaxation, 2 runs (68 atoms): 18 to 21 s each on 4 vCPUs.", "VASP, optB86b-vdW relaxation, 2 runs (68 atoms): 51 min (8 k-points, 7 steps) and 58 min (24 k-points, 3 steps) on 32 vCPUs.", "VASP, optB86b-vdW single point with band energies (68 atoms, 12 k-points, bands at 66 k-points): 92 min on 32 vCPUs (Intel Xeon).", "Together these used 114 vCPU-hours."]}}